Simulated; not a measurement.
{"formula": "KHC2O4", "space_group": "P2_1/c", "property": "electric field gradients and quadrupole couplings", "method": {"name": "r²SCAN+rVV10", "program": "dft", "known_error": "In our tests on 74 crystals, 83 quadrupole couplings of various elements lay typically 10% from the measured ones, and within 25% four times in five, though small ones can be far off."}, "notes": ["The gradients are for atoms at rest. Vzz is the tensor's principal value of largest size. A coupling is the size of eQVzz/h, for the isotope's tabulated quadrupole moment Q (Stone, IAEA, INDC(NDS)-0833, 2021). A site's number counts its element's sites in the structure's order.", "Our tests had no ²H. Where water or a CH₃, NH₃ or NH₄ group turns, a measured coupling is an average, and can be far smaller.", "The remaining notes are on the crystal's structure and ground state.", "The gap in r²SCAN+rVV10 is typically 20 to 30% too narrow, by our tests."], "caution": "Some of these results are doubtful; see the notes after them.", "values": {"sites": {"K": {"Vzz_1e21_V_per_m2": 1.58, "asymmetry": 0.84, "Vzz_axis": "at 79° to its shortest bond (to O)", "isotope": "39K", "quadrupole_coupling_size_MHz": 2.3, "highest_NQR_line_MHz": 1.28}, "H": {"Vzz_1e21_V_per_m2": 1.41, "asymmetry": 0.21, "isotope": "2H", "quadrupole_coupling_size_MHz": 0.097, "highest_NQR_line_MHz": 0.078}, "C1": {"Vzz_1e21_V_per_m2": 3.52, "asymmetry": 0.15}, "C2": {"Vzz_1e21_V_per_m2": 3.87, "asymmetry": 0.71}, "O1": {"Vzz_1e21_V_per_m2": -11.3, "asymmetry": 0.72, "isotope": "17O", "quadrupole_coupling_size_MHz": 6.97, "highest_NQR_line_MHz": 1.93}, "O2": {"Vzz_1e21_V_per_m2": -15.4, "asymmetry": 0.03, "isotope": "17O", "quadrupole_coupling_size_MHz": 9.52, "highest_NQR_line_MHz": 2.86}, "O3": {"Vzz_1e21_V_per_m2": -14.0, "asymmetry": 0.29, "isotope": "17O", "quadrupole_coupling_size_MHz": 8.69, "highest_NQR_line_MHz": 2.56}, "O4": {"Vzz_1e21_V_per_m2": 11.5, "asymmetry": 0.05, "isotope": "17O", "quadrupole_coupling_size_MHz": 7.13, "highest_NQR_line_MHz": 2.14}}}, "structure": {"cell": {"a": 4.243, "b": 12.938, "c": 7.086, "beta": 98.37}, "sites": [["K", "4e", 0.2145, 0.0666, 0.2623], ["H", "4e", 0.1411, 0.7243, 0.9818], ["C", "4e", 0.3052, 0.155, 0.7189], ["C", "4e", 0.4125, 0.6748, 0.6198], ["O", "4e", 0.1359, 0.2326, 0.6657], ["O", "4e", 0.2709, 0.6025, 0.5348], ["O", "4e", 0.2713, 0.0652, 0.6572], ["O", "4e", 0.3437, 0.7277, 0.0864]], "relaxed_in": "r²SCAN+rVV10", "starting_structure": "a calculated one from the Materials Project"}, "ground_state": {"method": "r²SCAN+rVV10", "program": "dft", "energy_above_hull_meV_per_atom": 82, "magnetic_order": "none"}, "notes_on_the_results": {"notes": ["Where the asymmetry is near 1, Vzz's sign and axis say little."]}, "run_times": {"this_property": ["r²SCAN+rVV10 single point with electric field gradients (32 atoms, 108 k-points): 19 s on 16 vCPUs (AMD EPYC)."]}}